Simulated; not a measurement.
{"material": "amorphous Ti₀.₇Hf₀.₃O₁.₄₅N₀.₃₆ on InGaSb₂", "family": "amorphous insulators on silicon, germanium and other cubic channels", "design": {"channel": "InGaSb2", "host": "Ti", "guest": "Hf", "share": 0.3, "nitrogen": 0.2}, "what": "one periodic stack of amorphous Ti₀.₇Hf₀.₃O₁.₄₅N₀.₃₆ and InGaSb₂(001), with two interfaces", "formula": "Ga24Hf18In24Ti42N24O96Sb40", "method": "A stack is periodic, with two abrupt interfaces on InGaSb₂(001), and has no native oxide, interlayer, hydrogen or fixed charge. Both of the channel's faces end in Ga and In. The insulator has just enough extra anions to take the electrons of the faces' cut bonds. The channel is an unstrained, ordered cell of eight atoms, and not a random alloy. The insulator was melted and quenched between the faces by the learned potential PET-MAD, with every mass set to 25 u, under restraints that keep the channel whole, its back bonds free of anions, the anions apart and the film unpolarised. Then r²SCAN relaxed it for up to about eight steps at one k-point, with the channel's inner planes held, and lined up the two sides by the potentials at their atoms. The insulator's edges are medians over 6 cells of the glass alone, which PET-MAD quenched and r²SCAN relaxed. They are from PBE0 with 1/ε∞ of exact exchange, in one snapshot of PET-MAD's zero-point and 300 K vibrations. The channel's edges are HSE06's at r²SCAN's lattice, with the valence edge raised as spin–orbit coupling raises r²SCAN's. The code is our DFT code, but for the channel's lattice and spin–orbit shift and the glass's ε∞, which are VASP's.", "check_against_measurements": {"summary": "This method failed its check, against internal photoemission from one group on 12 channels and photoemission from seven groups on silicon. Between channels, a change in the insulator's conduction edge over the channel's valence edge was 0.68 eV off (root mean square), where 0.5 was allowed and predicting no change gives 0.70. A change of insulator was 0.69 eV off for electrons, against 0.64, and 0.87 for holes, against 0.92. Without silica, both were about twice as far off as predicting no change. Against internal photoemission, the conduction edges of insulators other than silica lay 0.5 eV too low on silicon, on average, and 0.5 eV too high on germanium. Barriers for holes were 0.7 eV too high on average, and Al₂O₃'s and HfO₂'s on silicon 0.9 to 2.3 eV too high. Nine of the alloy channels weren't compared, SiGe among them. The channel's gap, which the barrier for electrons subtracts, is unchecked, as are the density, the permittivity and the bonds.", "properties": {}}, "caveats": ["The potential feels no long-range field, and it sets where the ions near the interface end up, and so the interface's dipole. Melting eight pairs again in r²SCAN moved their mean barriers by up to 0.7 eV, and the standard errors leave that out.", "A stack has a gap if r²SCAN gives it over 0.3 eV at its one k-point. The others are averaged in, and the mean is unsound if they are the majority.", "By our own rule, a cell is partly crystallised if its cations' strongest Bragg peak is over half a perfect crystal's. Glassy ones have 0.15 to 0.4 of it, and some lie between.", "The hybrid's gaps of these glasses can miss those of real films by about 2 eV either way. Silica's is 9.9 eV against a measured 8.9 (Afanas'ev and Stesmans, 2000)."], "caution": "Some of these results are doubtful; see the notes after them.", "this_stack": {"electron_barrier_ev": 0.81, "hole_barrier_ev": 2.789, "r2scan_gap_at_one_k_point_ev": 0.668}, "mean_of_all_stacks": {"electron_barrier_ev": 1.281, "hole_barrier_ev": 2.321, "percent_with_a_gap": 100.0}, "partly_crystallised": false, "strongest_bragg_peak_of_the_cations": 0.25, "mean_atom_of_the_channel_faces": {"bonds_to_insulator_anions": 2.062, "bonds_to_insulator_cations": 0.125, "bonds_along_the_face": 0.0, "share_with_under_four_bonds": 0.188}, "largest_force_left_ev_angstrom": 1.274, "quench_ps": 14.1, "structure_from_learned_potential": {"lattice_angstrom": [[12.697, 0.0, 0.0], [0.0, 12.697, 0.0], [0.0, 0.0, 32.186]], "sites_fractional": [["Ga", 0.9993, 0.9989, 0.484], ["In", 0.1947, 0.1977, 0.4985], ["Ga", 0.9814, 0.4803, 0.4853], ["In", 0.3004, 0.779, 0.4893], ["Ga", 0.4969, 0.9897, 0.4899], ["In", 0.7941, 0.2933, 0.4803], ["Ga", 0.567, 0.4583, 0.527], ["In", 0.784, 0.788, 0.4917], ["Sb", 0.1229, 0.3676, 0.4449], ["Sb", 0.371, 0.1226, 0.4485], ["Sb", 0.1227, 0.8654, 0.4434], ["Sb", 0.4057, 0.6156, 0.4489], ["Sb", 0.6043, 0.3779, 0.4514], ["Sb", 0.8877, 0.1287, 0.4375], ["Sb", 0.6208, 0.8737, 0.4419], ["Sb", 0.882, 0.6315, 0.442], ["Ga", 0.0075, 0.2553, 0.3924], ["In", 0.2479, 0.9985, 0.3947], ["Ga", 0.0025, 0.7496, 0.3935], ["In", 0.259, 0.5098, 0.3979], ["Ga", 0.4881, 0.2444, 0.3974], ["In", 0.7481, 0.9997, 0.3932], ["Ga", 0.497, 0.7449, 0.3957], ["In", 0.7439, 0.5026, 0.3966], ["Sb", 0.1164, 0.125, 0.3452], ["Sb", 0.3836, 0.375, 0.3452], ["Sb", 0.1164, 0.625, 0.3452], ["Sb", 0.3836, 0.875, 0.3452], ["Sb", 0.6164, 0.125, 0.3452], ["Sb", 0.8836, 0.375, 0.3452], ["Sb", 0.6164, 0.625, 0.3452], ["Sb", 0.8836, 0.875, 0.3452], ["Ga", 0.0, 0.0, 0.2959], ["In", 0.25, 0.25, 0.2959], ["Ga", 0.0, 0.5, 0.2959], ["In", 0.25, 0.75, 0.2959], ["Ga", 0.5, 0.0, 0.2959], ["In", 0.75, 0.25, 0.2959], ["Ga", 0.5, 0.5, 0.2959], ["In", 0.75, 0.75, 0.2959], ["Sb", 0.1164, 0.375, 0.2466], ["Sb", 0.3836, 0.125, 0.2466], ["Sb", 0.1164, 0.875, 0.2466], ["Sb", 0.3836, 0.625, 0.2466], ["Sb", 0.6164, 0.375, 0.2466], ["Sb", 0.8836, 0.125, 0.2466], ["Sb", 0.6164, 0.875, 0.2466], ["Sb", 0.8836, 0.625, 0.2466], ["Ga", 0.0, 0.25, 0.1973], ["In", 0.25, 0.0, 0.1973], ["Ga", 0.0, 0.75, 0.1973], ["In", 0.25, 0.5, 0.1973], ["Ga", 0.5, 0.25, 0.1973], ["In", 0.75, 0.0, 0.1973], ["Ga", 0.5, 0.75, 0.1973], ["In", 0.75, 0.5, 0.1973], ["Sb", 0.1164, 0.125, 0.1479], ["Sb", 0.3836, 0.375, 0.1479], ["Sb", 0.1164, 0.625, 0.1479], ["Sb", 0.3836, 0.875, 0.1479], ["Sb", 0.6164, 0.125, 0.1479], ["Sb", 0.8836, 0.375, 0.1479], ["Sb", 0.6164, 0.625, 0.1479], ["Sb", 0.8836, 0.875, 0.1479], ["Ga", 0.0033, 0.9972, 0.0971], ["In", 0.254, 0.2449, 0.0929], ["Ga", 0.0003, 0.5011, 0.096], ["In", 0.2415, 0.7563, 0.0976], ["Ga", 0.4915, 0.007, 0.0966], ["In", 0.7466, 0.2521, 0.0984], ["Ga", 0.4891, 0.5084, 0.0997], ["In", 0.7467, 0.7519, 0.0972], ["Sb", 0.1251, 0.3904, 0.0441], ["Sb", 0.3951, 0.1275, 0.0404], ["Sb", 0.1133, 0.8745, 0.0423], ["Sb", 0.3755, 0.6331, 0.0495], ["Sb", 0.6036, 0.3806, 0.0552], ["Sb", 0.8826, 0.1257, 0.0504], ["Sb", 0.6002, 0.8694, 0.0492], ["Sb", 0.8771, 0.6251, 0.0467], ["Ga", 0.0189, 0.2362, 0.0063], ["In", 0.2974, 0.954, 0.9998], ["Ga", 0.9721, 0.7636, 0.9952], ["In", 0.2481, 0.5343, 0.9882], ["Ga", 0.5179, 0.3418, 0.9823], ["In", 0.7586, 0.9779, 0.0084], ["Ga", 0.48, 0.7527, 0.9932], ["In", 0.7327, 0.4966, 0.001], ["Ti", 0.1089, 0.4568, 0.8962], ["Ti", 0.3082, 0.8473, 0.7209], ["O", 0.8122, 0.3195, 0.5968], ["O", 0.8735, 0.9552, 0.8811], ["N", 0.6126, 0.3392, 0.8665], ["N", 0.8794, 0.4017, 0.5159], ["N", 0.0042, 0.9024, 0.7351], ["N", 0.5582, 0.6575, 0.9596], ["O", 0.8743, 0.8727, 0.9837], ["O", 0.4325, 0.2938, 0.7084], ["Ti", 0.8211, 0.3683, 0.6652], ["O", 0.9825, 0.2544, 0.9476], ["O", 0.0538, 0.6132, 0.875], ["Hf", 0.5848, 0.0785, 0.5815], ["Hf", 0.282, 0.3363, 0.7081], ["Ti", 0.454, 0.8715, 0.5725], ["O", 0.4751, 0.3406, 0.7923], ["O", 0.3244, 0.6206, 0.6143], ["Ti", 0.4022, 0.2047, 0.7949], ["O", 0.2631, 0.6264, 0.7853], ["O", 0.8414, 0.3683, 0.9912], ["O", 0.0416, 0.8004, 0.6571], ["Hf", 0.6024, 0.7113, 0.8957], ["Hf", 0.1338, 0.6747, 0.8137], ["O", 0.2186, 0.7207, 0.5423], ["Ti", 0.9127, 0.9068, 0.5684], ["Ti", 0.8706, 0.1847, 0.6044], ["O", 0.4362, 0.5592, 0.8223], ["Ti", 0.1786, 0.1524, 0.7899], ["Ti", 0.7265, 0.0963, 0.6748], ["O", 0.0455, 0.9442, 0.5922], ["O", 0.9969, 0.3721, 0.7728], ["O", 0.2327, 0.0851, 0.9181], ["Ti", 0.0768, 0.0931, 0.5757], ["Hf", 0.8728, 0.2664, 0.7737], ["Ti", 0.3254, 0.3729, 0.9192], ["N", 0.2928, 0.0921, 0.8194], ["O", 0.4335, 0.0142, 0.5907], ["O", 0.4264, 0.0956, 0.6715], ["N", 0.8273, 0.376, 0.7238], ["O", 0.0545, 0.5471, 0.7915], ["O", 0.2708, 0.2175, 0.7534], ["Hf", 0.9839, 0.7527, 0.7092], ["Hf", 0.511, 0.0221, 0.7204], ["Ti", 0.0089, 0.6394, 0.5647], ["O", 0.674, 0.5827, 0.7238], ["O", 0.9663, 0.2022, 0.7302], ["Hf", 0.9197, 0.5068, 0.8235], ["Ti", 0.1135, 0.1823, 0.9296], ["O", 0.1307, 0.8665, 0.9194], ["N", 0.9654, 0.3928, 0.6655], ["N", 0.6458, 0.7814, 0.7608], ["Ti", 0.1864, 0.2904, 0.6144], ["Ti", 0.7688, 0.6281, 0.6806], ["Ti", 0.0491, 0.503, 0.6382], ["Ti", 0.1338, 0.408, 0.805], ["O", 0.7155, 0.7046, 0.6399], ["Ti", 0.589, 0.8598, 0.8079], ["O", 0.4574, 0.4697, 0.5613], ["O", 0.7971, 0.5266, 0.9366], ["O", 0.0235, 0.4065, 0.8521], ["O", 0.6181, 0.9732, 0.7662], ["Hf", 0.2358, 0.5893, 0.7278], ["Ti", 0.897, 0.3716, 0.9418], ["O", 0.625, 0.1771, 0.6972], ["O", 0.491, 0.6005, 0.6538], ["O", 0.6534, 0.9682, 0.6871], ["N", 0.528, 0.8514, 0.8991], ["Hf", 0.4075, 0.4804, 0.6181], ["Hf", 0.7435, 0.8979, 0.7363], ["O", 0.1262, 0.1506, 0.9833], ["O", 0.6817, 0.9393, 0.8438], ["Ti", 0.4596, 0.2623, 0.651], ["N", 0.6111, 0.4403, 0.9527], ["O", 0.1382, 0.931, 0.8325], ["O", 0.1025, 0.6374, 0.6098], ["Ti", 0.8066, 0.0269, 0.8412], ["N", 0.3961, 0.4281, 0.9658], ["O", 0.2275, 0.7081, 0.8662], ["O", 0.4331, 0.8718, 0.6781], ["N", 0.9612, 0.7365, 0.9342], ["Ti", 0.7368, 0.2626, 0.8494], ["O", 0.859, 0.9534, 0.7938], ["Hf", 0.3613, 0.0984, 0.8825], ["O", 0.7133, 0.7379, 0.547], ["Hf", 0.5136, 0.5102, 0.7039], ["O", 0.2097, 0.4264, 0.7534], ["O", 0.2304, 0.9297, 0.6859], ["Ti", 0.3874, 0.8127, 0.9077], ["Ti", 0.15, 0.9781, 0.8876], ["N", 0.3285, 0.3273, 0.6334], ["Ti", 0.013, 0.2253, 0.6722], ["O", 0.4107, 0.4439, 0.8806], ["O", 0.572, 0.2329, 0.9505], ["O", 0.6901, 0.4841, 0.5533], ["O", 0.1491, 0.267, 0.8187], ["O", 0.317, 0.9327, 0.8762], ["Hf", 0.3392, 0.989, 0.6402], ["O", 0.348, 0.4869, 0.6974], ["O", 0.4952, 0.0644, 0.9115], ["O", 0.8203, 0.0424, 0.7169], ["O", 0.1346, 0.4215, 0.6064], ["O", 0.9506, 0.766, 0.5571], ["Ti", 0.9678, 0.0493, 0.7272], ["N", 0.9991, 0.4825, 0.9335], ["O", 0.1943, 0.2159, 0.5661], ["O", 0.1565, 0.2666, 0.6753], ["Hf", 0.9666, 0.4788, 0.7262], ["O", 0.52, 0.4007, 0.6488], ["O", 0.854, 0.5453, 0.7664], ["Ti", 0.4958, 0.541, 0.9358], ["O", 0.5207, 0.7574, 0.6045], ["O", 0.0117, 0.7753, 0.8063], ["Ti", 0.8473, 0.8571, 0.9258], ["Ti", 0.9142, 0.6008, 0.9135], ["Ti", 0.7288, 0.443, 0.7623], ["N", 0.326, 0.8296, 0.6099], ["O", 0.0509, 0.0808, 0.8953], ["N", 0.4198, 0.8778, 0.5175], ["Ti", 0.6877, 0.4439, 0.9058], ["O", 0.8453, 0.594, 0.8632], ["N", 0.3749, 0.8362, 0.9647], ["N", 0.6854, 0.1361, 0.8745], ["O", 0.2101, 0.4821, 0.8427], ["N", 0.0189, 0.2147, 0.6122], ["Ti", 0.0114, 0.9123, 0.7932], ["O", 0.4491, 0.8688, 0.815], ["Ti", 0.4198, 0.7382, 0.646], ["N", 0.0886, 0.0791, 0.5189], ["N", 0.4194, 0.6615, 0.8984], ["Ti", 0.5835, 0.262, 0.7485], ["O", 0.103, 0.679, 0.7363], ["O", 0.8552, 0.1641, 0.8233], ["Hf", 0.3057, 0.9279, 0.81], ["O", 0.9128, 0.0764, 0.5702], ["O", 0.8855, 0.9227, 0.5107], ["O", 0.1168, 0.5152, 0.6882], ["N", 0.7018, 0.2678, 0.7802], ["O", 0.5753, 0.0855, 0.522], ["O", 0.7315, 0.9632, 0.9439], ["O", 0.2394, 0.5102, 0.9186], ["O", 0.2344, 0.8299, 0.7694], ["O", 0.466, 0.1805, 0.8463], ["O", 0.7481, 0.769, 0.909], ["Ti", 0.2295, 0.7153, 0.5954], ["O", 0.5274, 0.2096, 0.6059], ["O", 0.0497, 0.5749, 0.5193], ["Ti", 0.5579, 0.2126, 0.8962], ["O", 0.0634, 0.065, 0.777], ["O", 0.1654, 0.6704, 0.9613], ["O", 0.1739, 0.319, 0.9139], ["O", 0.922, 0.606, 0.6863], ["O", 0.6123, 0.3977, 0.7267], ["O", 0.725, 0.1005, 0.616], ["O", 0.3795, 0.2422, 0.9115], ["O", 0.2, 0.0452, 0.6188], ["O", 0.8442, 0.2067, 0.6629], ["O", 0.6305, 0.5067, 0.801], ["O", 0.5962, 0.5471, 0.8848], ["O", 0.8031, 0.8829, 0.6004], ["O", 0.3813, 0.9561, 0.7485], ["N", 0.4919, 0.1426, 0.7618], ["O", 0.4814, 0.6214, 0.7457], ["Hf", 0.0948, 0.9456, 0.653], ["Hf", 0.6238, 0.9809, 0.9011], ["Ti", 0.6821, 0.7938, 0.5947], ["O", 0.7621, 0.4956, 0.6531], ["Ti", 0.3368, 0.5806, 0.8627], ["Ti", 0.1167, 0.7195, 0.9152], ["O", 0.5989, 0.7173, 0.8314], ["O", 0.3124, 0.7116, 0.6958], ["O", 0.9285, 0.5345, 0.5912], ["O", 0.8203, 0.7736, 0.7098], ["Ti", 0.5975, 0.6494, 0.7763], ["N", 0.0179, 0.0699, 0.6749], ["Ti", 0.8218, 0.4443, 0.5662], ["O", 0.8047, 0.3395, 0.8962], ["O", 0.8168, 0.3885, 0.8143], ["O", 0.6021, 0.9173, 0.5782], ["Ti", 0.5184, 0.4424, 0.8321]]}, "structure_after_r2scan": {"lattice_angstrom": [[12.697, 0.0, 0.0], [0.0, 12.697, 0.0], [0.0, 0.0, 32.186]], "sites_fractional": [["Ga", 0.0019, 0.9964, 0.4889], ["In", 0.1987, 0.19, 0.5014], ["Ga", 0.9874, 0.4794, 0.486], ["In", 0.3028, 0.7808, 0.4915], ["Ga", 0.5007, 0.9831, 0.4923], ["In", 0.7958, 0.2925, 0.4799], ["Ga", 0.565, 0.4451, 0.5288], ["In", 0.7905, 0.7834, 0.4992], ["Sb", 0.1258, 0.3604, 0.4467], ["Sb", 0.374, 0.1174, 0.4509], ["Sb", 0.1233, 0.8639, 0.4461], ["Sb", 0.4064, 0.6175, 0.4501], ["Sb", 0.6048, 0.373, 0.4521], ["Sb", 0.8908, 0.1251, 0.4401], ["Sb", 0.6273, 0.8663, 0.4458], ["Sb", 0.8847, 0.6313, 0.4445], ["Ga", 0.0069, 0.2534, 0.3929], ["In", 0.2468, 0.9975, 0.3955], ["Ga", 0.0029, 0.7497, 0.3939], ["In", 0.259, 0.5088, 0.3989], ["Ga", 0.4871, 0.2412, 0.3971], ["In", 0.7472, 0.9982, 0.3949], ["Ga", 0.4982, 0.7449, 0.3959], ["In", 0.7447, 0.5039, 0.3977], ["Sb", 0.1164, 0.125, 0.3452], ["Sb", 0.3836, 0.375, 0.3452], ["Sb", 0.1164, 0.625, 0.3452], ["Sb", 0.3836, 0.875, 0.3452], ["Sb", 0.6164, 0.125, 0.3452], ["Sb", 0.8836, 0.375, 0.3452], ["Sb", 0.6164, 0.625, 0.3452], ["Sb", 0.8836, 0.875, 0.3452], ["Ga", 0.0, 0.0, 0.2959], ["In", 0.25, 0.25, 0.2959], ["Ga", 0.0, 0.5, 0.2959], ["In", 0.25, 0.75, 0.2959], ["Ga", 0.5, 0.0, 0.2959], ["In", 0.75, 0.25, 0.2959], ["Ga", 0.5, 0.5, 0.2959], ["In", 0.75, 0.75, 0.2959], ["Sb", 0.1164, 0.375, 0.2466], ["Sb", 0.3836, 0.125, 0.2466], ["Sb", 0.1164, 0.875, 0.2466], ["Sb", 0.3836, 0.625, 0.2466], ["Sb", 0.6164, 0.375, 0.2466], ["Sb", 0.8836, 0.125, 0.2466], ["Sb", 0.6164, 0.875, 0.2466], ["Sb", 0.8836, 0.625, 0.2466], ["Ga", 0.0, 0.25, 0.1973], ["In", 0.25, 0.0, 0.1973], ["Ga", 0.0, 0.75, 0.1973], ["In", 0.25, 0.5, 0.1973], ["Ga", 0.5, 0.25, 0.1973], ["In", 0.75, 0.0, 0.1973], ["Ga", 0.5, 0.75, 0.1973], ["In", 0.75, 0.5, 0.1973], ["Sb", 0.1164, 0.125, 0.1479], ["Sb", 0.3836, 0.375, 0.1479], ["Sb", 0.1164, 0.625, 0.1479], ["Sb", 0.3836, 0.875, 0.1479], ["Sb", 0.6164, 0.125, 0.1479], ["Sb", 0.8836, 0.375, 0.1479], ["Sb", 0.6164, 0.625, 0.1479], ["Sb", 0.8836, 0.875, 0.1479], ["Ga", 0.0065, 0.9944, 0.0976], ["In", 0.2589, 0.2419, 0.0938], ["Ga", 0.0039, 0.4985, 0.097], ["In", 0.2432, 0.7561, 0.0969], ["Ga", 0.4951, 0.0035, 0.0966], ["In", 0.7496, 0.2494, 0.0983], ["Ga", 0.4915, 0.5065, 0.0999], ["In", 0.7494, 0.7498, 0.0974], ["Sb", 0.132, 0.3874, 0.0458], ["Sb", 0.4041, 0.13, 0.0415], ["Sb", 0.1228, 0.8803, 0.0412], ["Sb", 0.3853, 0.6364, 0.0495], ["Sb", 0.6007, 0.374, 0.0543], ["Sb", 0.8891, 0.1233, 0.0512], ["Sb", 0.6073, 0.8696, 0.0479], ["Sb", 0.8859, 0.6256, 0.0482], ["Ga", 0.0396, 0.222, 0.0104], ["In", 0.3022, 0.9661, 0.9951], ["Ga", 0.9827, 0.7657, 0.9975], ["In", 0.2584, 0.5292, 0.9923], ["Ga", 0.5254, 0.3462, 0.9787], ["In", 0.7665, 0.9791, 0.0078], ["Ga", 0.4893, 0.7553, 0.9923], ["In", 0.7443, 0.4896, 0.006], ["Ti", 0.1102, 0.4498, 0.9035], ["Ti", 0.3405, 0.8533, 0.7214], ["O", 0.8269, 0.3259, 0.6002], ["O", 0.892, 0.9585, 0.8827], ["N", 0.6404, 0.3425, 0.8678], ["N", 0.8823, 0.4007, 0.516], ["N", 0.0404, 0.9155, 0.729], ["N", 0.5614, 0.662, 0.9555], ["O", 0.8845, 0.8746, 0.985], ["O", 0.4564, 0.3127, 0.7103], ["Ti", 0.8387, 0.3784, 0.6681], ["O", 0.9954, 0.2317, 0.9524], ["O", 0.0562, 0.5951, 0.8856], ["Hf", 0.5976, 0.0693, 0.5826], ["Hf", 0.2942, 0.33, 0.7098], ["Ti", 0.4639, 0.8647, 0.5766], ["O", 0.5087, 0.3418, 0.7935], ["O", 0.3324, 0.618, 0.6147], ["Ti", 0.4295, 0.2103, 0.7976], ["O", 0.3015, 0.6184, 0.7922], ["O", 0.8417, 0.355, 0.9948], ["O", 0.0666, 0.7893, 0.6647], ["Hf", 0.6236, 0.7128, 0.893], ["Hf", 0.1706, 0.7048, 0.8052], ["O", 0.2234, 0.7282, 0.5465], ["Ti", 0.9229, 0.903, 0.5744], ["Ti", 0.8824, 0.1897, 0.6072], ["O", 0.4822, 0.5695, 0.8193], ["Ti", 0.2081, 0.1573, 0.7926], ["Ti", 0.7343, 0.0929, 0.673], ["O", 0.0531, 0.9365, 0.5997], ["O", 0.0372, 0.3749, 0.7713], ["O", 0.2544, 0.0673, 0.925], ["Ti", 0.0834, 0.0845, 0.5814], ["Hf", 0.9079, 0.2761, 0.7793], ["Ti", 0.3312, 0.3809, 0.9142], ["N", 0.3161, 0.096, 0.8249], ["O", 0.4491, 0.0058, 0.5958], ["O", 0.4268, 0.1075, 0.6748], ["N", 0.8572, 0.3818, 0.7276], ["O", 0.0939, 0.56, 0.8013], ["O", 0.3045, 0.2188, 0.7562], ["Hf", 0.0113, 0.7519, 0.7206], ["Hf", 0.5227, 0.0337, 0.7207], ["Ti", 0.0158, 0.6343, 0.5665], ["O", 0.713, 0.5873, 0.7337], ["O", 0.9691, 0.189, 0.7339], ["Hf", 0.951, 0.5213, 0.8295], ["Ti", 0.1353, 0.1744, 0.9323], ["O", 0.1384, 0.863, 0.9188], ["N", 0.9818, 0.4004, 0.6653], ["N", 0.6229, 0.7681, 0.752], ["Ti", 0.1938, 0.2784, 0.6174], ["Ti", 0.7939, 0.6355, 0.6892], ["Ti", 0.0807, 0.4997, 0.6416], ["Ti", 0.1643, 0.4163, 0.81], ["O", 0.7195, 0.7352, 0.6589], ["Ti", 0.6133, 0.8555, 0.802], ["O", 0.4516, 0.4555, 0.5619], ["O", 0.8038, 0.5371, 0.9451], ["O", 0.0463, 0.4063, 0.8525], ["O", 0.6398, 0.9611, 0.7559], ["Hf", 0.2801, 0.5825, 0.7315], ["Ti", 0.91, 0.3484, 0.9479], ["O", 0.6382, 0.1722, 0.7008], ["O", 0.4975, 0.579, 0.6524], ["O", 0.6427, 0.9762, 0.6739], ["N", 0.5499, 0.8514, 0.8994], ["Hf", 0.4004, 0.4646, 0.6187], ["Hf", 0.7185, 0.8665, 0.7152], ["O", 0.1499, 0.1442, 0.9871], ["O", 0.7106, 0.9462, 0.8366], ["Ti", 0.4699, 0.2488, 0.6514], ["N", 0.6235, 0.4439, 0.9524], ["O", 0.163, 0.9184, 0.8315], ["O", 0.112, 0.6303, 0.6112], ["Ti", 0.8376, 0.0339, 0.8409], ["N", 0.4069, 0.4337, 0.9615], ["O", 0.2234, 0.703, 0.8639], ["O", 0.449, 0.895, 0.6845], ["N", 0.9711, 0.7341, 0.9377], ["Ti", 0.7675, 0.2679, 0.8513], ["O", 0.9151, 0.9835, 0.7951], ["Hf", 0.38, 0.1035, 0.8872], ["O", 0.7309, 0.7297, 0.5573], ["Hf", 0.5208, 0.4669, 0.7004], ["O", 0.2479, 0.4293, 0.7573], ["O", 0.2466, 0.9247, 0.69], ["Ti", 0.4086, 0.8151, 0.9077], ["Ti", 0.1732, 0.9709, 0.8882], ["N", 0.3372, 0.3059, 0.6375], ["Ti", 0.0215, 0.2177, 0.6756], ["O", 0.4335, 0.4505, 0.8782], ["O", 0.5781, 0.2356, 0.9485], ["O", 0.6873, 0.4733, 0.5551], ["O", 0.1742, 0.2723, 0.82], ["O", 0.3372, 0.9301, 0.8771], ["Hf", 0.3475, 0.989, 0.6434], ["O", 0.3514, 0.4769, 0.6892], ["O", 0.5235, 0.0644, 0.9069], ["O", 0.8196, 0.0074, 0.7087], ["O", 0.1685, 0.4192, 0.6095], ["O", 0.9583, 0.7631, 0.5613], ["Ti", 0.9593, 0.041, 0.7256], ["N", 0.0023, 0.4653, 0.9416], ["O", 0.2042, 0.2084, 0.5692], ["O", 0.1637, 0.2603, 0.6809], ["Hf", 0.9948, 0.4795, 0.7276], ["O", 0.5268, 0.3885, 0.6428], ["O", 0.8935, 0.5524, 0.7708], ["Ti", 0.5079, 0.5415, 0.9319], ["O", 0.5354, 0.753, 0.6103], ["O", 0.0317, 0.7801, 0.7894], ["Ti", 0.8657, 0.8596, 0.9268], ["Ti", 0.9262, 0.5933, 0.9211], ["Ti", 0.7644, 0.4591, 0.7643], ["N", 0.3377, 0.8258, 0.6146], ["O", 0.08, 0.0788, 0.8932], ["N", 0.4229, 0.8743, 0.5226], ["Ti", 0.711, 0.4526, 0.9088], ["O", 0.8541, 0.5804, 0.8709], ["N", 0.3872, 0.8413, 0.9641], ["N", 0.7134, 0.1388, 0.8737], ["O", 0.249, 0.4639, 0.8512], ["N", 0.0322, 0.2175, 0.615], ["Ti", 0.0503, 0.9279, 0.789], ["O", 0.4799, 0.88, 0.8158], ["Ti", 0.4301, 0.709, 0.6458], ["N", 0.0949, 0.0713, 0.5244], ["N", 0.4259, 0.6661, 0.8917], ["Ti", 0.6176, 0.2648, 0.7538], ["O", 0.1494, 0.6727, 0.7369], ["O", 0.8889, 0.1763, 0.8294], ["Hf", 0.3335, 0.9331, 0.8112], ["O", 0.9258, 0.0734, 0.5767], ["O", 0.8898, 0.9212, 0.5171], ["O", 0.1434, 0.5079, 0.6915], ["N", 0.7348, 0.2659, 0.7849], ["O", 0.5805, 0.0791, 0.524], ["O", 0.7461, 0.9679, 0.9431], ["O", 0.2338, 0.4975, 0.9282], ["O", 0.2707, 0.8208, 0.7735], ["O", 0.4793, 0.2006, 0.8522], ["O", 0.7627, 0.7806, 0.906], ["Ti", 0.2353, 0.7204, 0.599], ["O", 0.5361, 0.1992, 0.6066], ["O", 0.0581, 0.571, 0.5209], ["Ti", 0.587, 0.2106, 0.8943], ["O", 0.1071, 0.0662, 0.7744], ["O", 0.1798, 0.6719, 0.9624], ["O", 0.1773, 0.3094, 0.9152], ["O", 0.9463, 0.6127, 0.6926], ["O", 0.6475, 0.3966, 0.7269], ["O", 0.7384, 0.1074, 0.6149], ["O", 0.37, 0.2444, 0.9149], ["O", 0.206, 0.043, 0.6252], ["O", 0.8543, 0.2127, 0.6654], ["O", 0.6594, 0.5034, 0.8027], ["O", 0.6153, 0.5484, 0.8842], ["O", 0.8147, 0.883, 0.6085], ["O", 0.392, 0.9724, 0.7524], ["N", 0.5235, 0.1442, 0.7679], ["O", 0.4901, 0.5793, 0.7416], ["Hf", 0.1025, 0.9391, 0.6627], ["Hf", 0.65, 0.9761, 0.8959], ["Ti", 0.6935, 0.7959, 0.6022], ["O", 0.7784, 0.5077, 0.6595], ["Ti", 0.362, 0.5835, 0.8511], ["Ti", 0.1292, 0.7128, 0.9159], ["O", 0.6289, 0.7211, 0.8281], ["O", 0.352, 0.7116, 0.6992], ["O", 0.928, 0.5359, 0.5891], ["O", 0.8474, 0.7745, 0.7208], ["Ti", 0.5957, 0.6347, 0.7757], ["N", 0.0124, 0.0695, 0.6737], ["Ti", 0.8249, 0.4445, 0.5656], ["O", 0.8244, 0.3429, 0.9005], ["O", 0.8496, 0.3987, 0.817], ["O", 0.6161, 0.9084, 0.5783], ["Ti", 0.5512, 0.4411, 0.8352]]}, "definitions": "The barrier for holes is the channel's valence edge less the insulator's, and that for electrons is the insulator's conduction edge less the channel's. By our own rule, the glass's valence edge passes over one filled level for every 20 anions, which in oxides usually puts it 0.2 to 0.7 eV under the highest, and with nitrogen can put it further. Its conduction edge passes over up to as many empty levels that are spread over fewer than ten atoms.", "notes_on_the_results": {"caveats": ["The channel has next to no gap in this calculation, and any that the real one has would lower the barrier for electrons."]}, "run_times": ["r²SCAN and HSE06 on the channel's crystal in our DFT code (8 atoms): 296 s on 16 vCPUs (Intel Xeon).", "melt, quench and vibrations of the glass with PET-MAD, 6 runs (104 atoms): 1,839 to 2,448 s each on 4 vCPUs (AMD EPYC).", "r²SCAN relaxation of the glass in our DFT code, 6 runs (104 atoms): 290 to 1,022 s each on 16 vCPUs (AMD EPYC, Intel Xeon).", "levels of the glass in our DFT code, once with HSE06 and twice with dielectric-dependent PBE0, 6 runs (104 atoms): 372 to 764 s each on 16 vCPUs (AMD EPYC, Intel Xeon).", "melt and quench of the insulator on the channel with PET-MAD, 10 runs (268 atoms): 1,171 to 1,939 s each on 16 vCPUs (AMD EPYC).", "r²SCAN relaxation of the stack in our DFT code, 10 runs (268 atoms): 574 to 1,452 s each on 16 vCPUs (AMD EPYC, Intel Xeon)."]}